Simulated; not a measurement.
{"formula": "Sc2IrAgGa4", "space_group": "Amm2", "property": "orbital make-up of the electronic states", "method": {"name": "r²SCAN, with Löwdin's projections of the states", "program": "our DFT code", "known_error": "In our tests on 61 crystals, our DFT code and VASP agreed within 0.05 eV on a centre and 1 point on a share nine times in ten, but another choice of orbitals often changes a share by 10 to 60% of itself, and typically moves a centre by 0.1 eV, or by 0.3 for an early metal's d and 0.7 for a metal's p."}, "notes": ["Our DFT code projects the states on free atoms' orbitals, made orthogonal by Löwdin's method, and our own script averages over energy, so counts and shares are approximate.", "A shell's centre is the mean energy of the middle 80% of its filled states, over all its element's atoms, and its marks are the means around their 10% and 90% points. Its count includes its share of the bonds, so a formally empty shell has one too.", "Energies are from the Fermi level, and states are counted down to −12 eV, or −17 for Sc 3d, Ga 4s and Ga 4p. A shell may have gaps between its marks, so its centre is a mean and needn't be a level. Weight in a distant band can pull a mark far out, and the centre too.", "Densities of states are of both spins, and are converged to about 5%, except beside narrow peaks and in dips. Those at the Fermi level are averaged over about 0.1 eV, so beside a steep edge they take in its tail.", "The rest of the states lies in shells that aren't named, such as most elements' outer s, or in no orbital, as between the atoms. Most metals' empty p shells aren't projected on, so their neighbours' counts and shares take in part of that weight.", "The d shell of Sc is wide enough to take in part of the neighbours' states, so its weight in the filled states and at the Fermi level can be too high.", "These states are calculated without spin–orbit coupling, which would split Ir 5d."], "structure": {"cell": {"a": 6.511, "b": 4.248, "c": 9.866}, "sites": [["Sc", "2a", 0, 0, 0], ["Sc", "2b", 0.5, 0, 0.168], ["Ir", "2a", 0, 0, 0.2849], ["Ag", "2b", 0.5, 0, 0.8799], ["Ga", "4c", 0.1965, 0, 0.7083], ["Ga", "4c", 0.2957, 0, 0.4546]], "relaxed_in": "r²SCAN", "starting_structure": "a calculated one from the Open Quantum Materials Database"}, "values": {"filled_shells": {"Sc 3d": {"electrons_per_atom": 1.8, "centre_eV": -1.96, "lower_mark_eV": -6.2, "upper_mark_eV": -0.2}, "Ir 5d": {"electrons_per_atom": 8.1, "centre_eV": -2.76, "lower_mark_eV": -4.6, "upper_mark_eV": -1.1}, "Ag 4d": {"electrons_per_atom": 9.6, "centre_eV": -5.95, "lower_mark_eV": -6.9, "upper_mark_eV": -4.7}, "Ga 4s": {"electrons_per_atom": 1.1, "centre_eV": -6.99, "lower_mark_eV": -9.6, "upper_mark_eV": -2.4}, "Ga 4p": {"electrons_per_atom": 2.4, "centre_eV": -3.35, "lower_mark_eV": -7.6, "upper_mark_eV": -0.7}}, "states_at_the_fermi_level_per_eV_per_atom": 0.39, "mean_states_per_eV_per_atom_in_ranges_from_the_fermi_level": {"−1.5 to 0 eV": 0.55, "−0.3 to 0 eV": 0.45, "0 to 0.3 eV": 0.35, "0 to 1.5 eV": 0.36}, "shares_at_the_fermi_level_percent": {"Sc 3d": 46, "Ga 4p": 31, "Ir 5d": 13, "Ga 4s": 3, "Ag 4d": 2, "the rest": 6}, "states_at_the_fermi_level_per_eV_per_atom_of_its_element": {"Sc 3d": 0.72, "Ir 5d": 0.4, "Ag 4d": 0.06, "Ga 4s": 0.022, "Ga 4p": 0.24}}, "ground_state": {"method": "r²SCAN", "program": "our DFT code", "energy_above_hull_meV_per_atom": 72, "magnetic_order": "none"}, "repeats": [{"of": "the analysis of the shells", "report": ["Our own script projected VASP's r²SCAN states of our DFT code's structure on free atoms' orbitals, made orthogonal by Löwdin's method, so counts and shares are approximate.", "Filled states per atom, of the shells that this analysis covers, with their centre, and in brackets their mean energies around the 10% and the 90% mark: Sc 3d, 1.8 electrons at −1.96 eV (−6.16 to −0.24); Ir 5d, 8.1 electrons at −2.76 eV (−4.65 to −1.06); Ag 4d, 9.6 electrons at −5.95 eV (−6.89 to −4.67); Ga 4s, 1.1 electrons at −6.97 eV (−9.57 to −2.38); Ga 4p, 2.4 electrons at −3.34 eV (−7.60 to −0.66).", "Energies are from the Fermi level, and states are counted down to −12 eV, or −17 for Sc 3d, Ga 4s and Ga 4p. A shell may have gaps between its marks, and a little weight in a distant band can pull either one far out. The d shell of Sc is wide enough to take in part of its neighbours' states, so its count can be too high."]}, {"of": "the analysis of the Fermi level", "report": ["Our own script projected VASP's r²SCAN states of our DFT code's structure on free atoms' orbitals, made orthogonal by Löwdin's method, so counts and shares are approximate.", "States at the Fermi level, per eV and per atom of each element: Sc 3d 0.712, Ir 5d 0.394, Ag 4d 0.060, Ga 4s 0.022 and Ga 4p 0.241. So the states there are 46% Sc 3d, 13% Ir 5d, 2% Ag 4d, 3% Ga 4s, 31% Ga 4p and 6% in other orbitals. The d shell of Sc is wide enough to take in part of its neighbours' states, so its share can be too high.", "All the states, of both spins, per eV and atom: 0.389 at the Fermi level. Below it they average 0.449 over 0.3 eV and 0.550 over 1.5 eV, and above it 0.349 and 0.362.", "Within 1.5 eV of the Fermi level, and averaged over about 0.1 eV, that density is highest (0.84) at the upper end of that range. It is lowest (0.26) at +0.50 eV."]}], "notes_on_the_results": {"notes": ["Within 1.5 eV of the Fermi level the density of states, per eV and atom and averaged over about 0.1 eV, is highest (0.84) at the upper end of that range. Within 1.5 eV of the Fermi level it is lowest (0.26) at +0.50 eV."]}, "run_times": {"this_property": ["Our DFT code, r²SCAN single point with density of states (8 atoms, 486 k-points, 2,890-point k-mesh for the density of states): 56 s on 16 vCPUs (AMD EPYC)."]}}